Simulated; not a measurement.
{"formula": "SrB4S7", "space_group": "Pmn2_1", "property": "piezoelectric response", "method": {"name": "r²SCAN, from the Berry phases and stresses of strained cells, the Born charges and the vibrations at Γ, at 0 K", "program": "dft", "known_error": "In our tests of r²SCAN on three crystals like wurtzite, d₃₃ was 2 to 20% from the measured one, and a soft crystal's coefficients, or those whose electrons' and atoms' parts largely cancel, can be much further off."}, "notes": ["The coefficients are the independent ones of one domain, in Voigt's notation, with x along a and y in the plane of a and b. e is for a held strain, and d for a free crystal. Both change sign in the inverted crystal.", "The remaining notes are on the crystal's structure and ground state.", "The gap in r²SCAN is typically 20 to 30% too narrow, by our tests."], "caution": "Some of these results are doubtful; see the notes after them.", "values": {"largest_longitudinal_e_C_per_m2": 0.19, "largest_longitudinal_d_pC_per_N": 1.2, "largest_shear_d_pC_per_N": 1.1, "size_of_hydrostatic_d_pC_per_N": 0.7, "largest_longitudinal_g_mV_m_per_N": 12.3, "largest_thickness_coupling_k2_percent": 0.2, "largest_shear_thickness_coupling_k2_percent": 0.1, "largest_clamped_film_e31f_C_per_m2": 0.05, "largest_harvesting_figure_GPa": 0.02, "e_C_per_m2": {"e15": 0.05, "e24": 0.02, "e31": -0.01, "e32": -0.02, "e33": 0.19}, "d_pC_per_N": {"d15": 0.8, "d24": 0.5, "d31": -0.3, "d32": -0.2, "d33": 1.2}, "elastic_constants_GPa": {"C11": 126, "C12": 40.9, "C13": 32.2, "C22": 157, "C23": 21.5, "C33": 167, "C44": 46.0, "C55": 56.1, "C66": 54.8}}, "structure": {"cell": {"a": 13.227, "b": 5.511, "c": 5.321}, "sites": [["Sr", "2a", 0, 0.1918, 0], ["B", "4b", 0.1232, 0.6716, 0.4073], ["B", "4b", 0.248, 0.1755, 0.4263], ["S", "2a", 0, 0.8172, 0.5263], ["S", "4b", 0.1252, 0.337, 0.5013], ["S", "4b", 0.1259, 0.7137, 0.0487], ["S", "4b", 0.2392, 0.8418, 0.549]], "relaxed_in": "r²SCAN", "starting_structure": "a calculated one from the Alexandria database"}, "ground_state": {"method": "r²SCAN", "program": "dft", "energy_above_hull_meV_per_atom": 15, "magnetic_order": "none"}, "notes_on_the_results": {"notes": ["The longitudinal e is largest in size along c, at +0.19 C/m². Of that, +0.54 comes from the electrons with the atoms held, and −0.35 from the atoms' shifts, to which the vibration at 65 cm⁻¹ (83% Sr and 16% S, by kinetic energy) gives −0.24.", "A plate's most nearly longitudinal thickness vibration has a coupling k² of up to 0.2%, with the plate's normal along c. Along it, the static permittivity with the cell held is 11.2, and the stiffness against stretching is 167 GPa. A shear thickness vibration's k² is up to 0.1%, with the normal along (x, y, z) = (0.00, 0.74, 0.68). Its motion is along (x, y, z) = (0.00, −0.68, 0.73), with an e of 0.07 C/m² in size and a stiffness at zero field of 70.0 GPa. The static permittivity along that normal is 10.7.", "In a film that its substrate holds in the plane, the transverse coefficient e₃₁,f, which is the charge on its faces for a stretch in the plane, is up to 0.05 C/m² in size, with the film's normal along c. The harvesting figure e₃₁,f²/ε is under 0.1 GPa.", "In size, the largest longitudinal d is 1.2 pC/N, along c. The largest voltage coefficient g of a plate with electrodes on its faces, which is d over the free crystal's permittivity, both along its normal, is 12.3 mV m/N, along c. The largest shear coefficient of any cut is 1.1 pC/N in size, with the field along (x, y, z) = (0.72, 0.00, 0.70), and the shear in a plane that contains the field. The hydrostatic coefficient, which is the polarisation that an equal pressure on all sides gives, is 0.7 pC/N in size. For a field along the polar axis, in whichever sense gives the larger result, the least of the three principal strain coefficients is −0.3 pC/N. That is no further from zero than its error of 0.8 pC/N, so its sign isn't settled.", "The electrons' and the atoms' parts largely cancel, so e and the figures that follow from it are rough."]}, "run_times": {"this_property": ["r²SCAN DFPT Γ-point phonons, permittivity and Born charges with their ground state (24 atoms, 24 k-points, further k-points of its own for the field's response): 71 s on 16 vCPUs (AMD EPYC).", "r²SCAN single point with Berry-phase polarisation, 7 runs (24 atoms, 50 k-points): 20 to 33 s each on 4 vCPUs, summing to 3.1 min.", "Together these used 31 vCPU-minutes."]}}